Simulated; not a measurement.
{"formula": "PbGd2O2", "space_group": "I4/mmm", "property": "band gap", "method": {"name": "HSE06, without phonons or spin–orbit coupling", "program": "dft", "known_error": "In our tests HSE06 left no gap in two magnets that are measured to have one of about 1 eV or more."}, "notes": ["The calculation keeps the crystal's symmetry, so it could miss a gap that needs orbitals or charges to order, or atoms to pair.", "The remaining notes are on the crystal's structure and ground state.", "Without a U, r²SCAN can turn an insulating oxide or halide with moments into a metal.", "r²SCAN can choose the wrong magnetic order in a metal."], "structure": {"cell": {"a": 3.858, "c": 14.313}, "sites": [["Pb", "2a", 0, 0, 0], ["Gd", "4e", 0, 0, 0.3308], ["O", "4d", 0, 0.5, 0.25]], "relaxed_in": "r²SCAN", "starting_structure": "a calculated one, made by putting other elements into a structure from the Materials Project or the Crystallography Open Database and relaxing it with the learned potential PET-OMat"}, "values": {"band_gap_eV": 0.0}, "ground_state": {"method": "r²SCAN", "program": "dft", "energy_above_hull_meV_per_atom": 0, "band_gap_eV": 0.0, "band_gap_with_spin_orbit_eV": 0.0, "magnetic_order": "antiferromagnetic"}, "run_times": {"this_property": ["HSE06 single point with band energies, 2 runs (5 atoms, 147 k-points, bands at 4 k-points, spin-polarised): 21 to 36 min each on 16 vCPUs.", "PBEsol+U single point, 2 runs (5 atoms, 25 k-points, spin-polarised): 3 to 7 s each on 4 vCPUs.", "PBEsol+U search for the lowest filling of the orbitals (5 atoms, 25 k-points, spin-polarised, light settings): 3 s on 4 vCPUs (Intel Xeon 6975P-C).", "Together these used 15 vCPU-hours."]}}